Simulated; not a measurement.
{"formula": "La6RhSe3S2", "space_group": "C2/m", "property": "plasma frequency and Fermi velocity", "method": {"name": "r²SCAN+rVV10", "program": "The DFT code and BoltzTraP2 26.3.1", "known_error": "In our tests on 28 metals, its plasma frequencies missed the measured ones by 13% in the median and were mostly too high, most of all in the magnets Fe and FeSn, at 1.7 and 2.6 times the measured."}, "notes": ["BoltzTraP2 interpolated the bands from 10432 irreducible k-points. The sums over the Fermi surface are at 300 K, without spin–orbit coupling. The plasma frequency is Drude's, unscreened. All electrons are taken to have one mean free path λ, which isn't calculated. Correlations that make electrons heavier are left out."], "structure": {"cell": {"a": 18.641, "b": 4.192, "c": 8.541, "beta": 103.76}, "sites": [["La", "4i", 0.1643, 0, 0.0904], ["La", "4i", 0.1695, 0, 0.575], ["La", "4i", 0.4977, 0, 0.7672], ["Rh", "2a", 0, 0, 0], ["Se", "2c", 0, 0, 0.5], ["Se", "4i", 0.3321, 0, 0.1683], ["S", "4i", 0.3326, 0, 0.666]], "relaxed_in": "r²SCAN+rVV10", "starting_structure": "a calculated one from the Alexandria database"}, "values": {"plasma_frequency_eV": 2.34, "rms_fermi_velocity_1e5_m_per_s": 3.23, "resistivity_times_mean_free_path_1e-16_ohm_m2": 32.2, "lowest_plasma_frequency_eV": 1.95, "highest_plasma_frequency_eV": 2.83, "resistivity_times_mean_free_path_along_best_axis_1e-16_ohm_m2": 24.3, "resistivity_times_mean_free_path_along_worst_axis_1e-16_ohm_m2": 41.5}, "ground_state": {"method": "r²SCAN+rVV10", "program": "dft", "energy_above_hull_meV_per_atom": 24, "magnetic_order": "none"}, "notes_on_the_results": {"notes": ["The plasma frequency is 2.83 eV along b, 2.15 at 23° from [10−1] and 1.95 at 19° from [101], with a root mean square of 2.34. On their own k-mesh, these sums have 0.54 states per eV and atom at the Fermi level.", "The resistivity times λ is 24.3 × 10⁻¹⁶ Ω m² along b, 35.7 at 21° from c and 41.5 at 8° from [101], with a harmonic mean of 32.2."]}, "run_times": {"this_property": ["r²SCAN+rVV10 single point with band energies, 19 runs (12 atoms, 160 k-points): from 22 s (bands at 80 k-points) to 1.7 min (bands at 1,490 k-points) on 16 vCPUs (AMD EPYC), summing to 18 min.", "BoltzTraP2, band interpolation and Boltzmann transport, 4 runs (12 atoms, 6 bands): from 2 s (205 irreducible k-points) to 10 s (1,411 irreducible k-points) on 4 vCPUs (AMD EPYC), summing to 19 s.", "BoltzTraP2, band interpolation and Boltzmann transport, 2 runs (12 atoms, 6 bands): 50 s (3,692 irreducible k-points) and 4.1 min (10,432 irreducible k-points) on 32 vCPUs (AMD EPYC).", "Together these used 7.6 vCPU-hours."]}}